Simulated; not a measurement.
{"formula": "ZnIn2Te3Se", "space_group": "P1", "property": "point defect", "of": {"defect": "Te on Se's site"}, "method": {"name": "HSE06 supercell at one k-point, with the atoms held where r²SCAN+rVV10 left them after a search in PBEsol, and corrected for its size", "program": "VASP 6.6.1, with our DFT code for the band gap and the permittivities, and pydefect 0.10.1 for the correction"}, "notes": ["Charges from +2 to −2 were calculated, in a supercell of 49 atoms whose images lie 11.3 Å apart. There, at one mean-value k-point, away from Γ, VASP relaxed 15 defect structures with PBEsol, and then, with r²SCAN+rVV10, the best at each charge that the defect held. A relaxation stops, often at its first step in the second functional, once it is predicted to gain under 4 meV more in the first or 8 meV in the second, and that gain is counted. One that runs out of steps may have up to 50 meV left. The size correction (after Kumagai and Oba) uses a static permittivity of 11.1 to 11.8 by axis.", "An electron that might trap itself beside it wasn't sought. Only the nearest neighbours are listed, so longer bonds may be left out.", "The remaining notes are on the crystal's structure and ground state.", "The gap in r²SCAN+rVV10 is typically 20 to 30% too narrow, by our tests.", "With spin–orbit coupling a gap in r²SCAN+rVV10 is usually too narrow, so it needn't be nearer the real one than the gap without."], "structure": {"cell": {"a": 6.047, "b": 6.06, "c": 7.409, "alpha": 65.96, "beta": 65.98, "gamma": 89.43}, "sites": [["Zn", "1a", 0, 0, 0], ["In", "1a", 0.2355, 0.7572, 0.4841], ["In", "1a", 0.4818, 0.5195, 0.9975], ["Te", "1a", 0.393, 0.3567, 0.7263], ["Te", "1a", 0.6425, 0.1416, 0.2621], ["Te", "1a", 0.8585, 0.9348, 0.7283], ["Se", "1a", 0.0877, 0.6283, 0.247]], "relaxed_in": "r²SCAN+rVV10", "starting_structure": "a calculated one from the Open Quantum Materials Database"}, "values": {"host_band_gap_eV": 1.64, "stable_charges": [0], "transition_levels": []}, "ground_state": {"method": "r²SCAN+rVV10", "program": "our DFT code", "energy_above_hull_meV_per_atom": 9, "magnetic_order": "none"}, "notes_on_the_results": {"notes": ["VASP then ran HSE06 on one of the defect's structures and on the perfect cell, with the atoms held. Those are the states that were stable in r²SCAN or might become so, and the hybrid hasn't tested any other charge. The valence-band top is the perfect cell's highest level, moved by r²SCAN's step from its k-point to the true top, and the gap of 1.6 eV is HSE06's by our DFT code. These values leave out spin–orbit coupling, which narrows the ground state's gap by 0.21 eV.", "The defect is neutral at every Fermi level, with no level found in the gap. No positive state was found to be stable in the gap. No negative state was found to be stable in the gap.", "Counting from the valence-band top, the study from r²SCAN+rVV10's energies, in the same gap, has no level in the gap.", "At a charge of 0, it has 1 Zn at 2.63 Å and 2 In at 2.79 Å, where Se had 1 Zn at 2.47 Å and 2 In at 2.63 Å."], "on_the_method": {"known_error": "This sort of defect wasn't checked systematically, but donors' levels deeper than 0.1 eV were 0.3 eV from measured ones on average, and anion vacancies' 0.5 eV."}}, "run_times": {"this_property": ["Our DFT code, r²SCAN single point, 2 runs (7 atoms): 15 s (48 k-points) and 35 s (180 k-points) on 4 vCPUs (AMD EPYC).", "Our DFT code, r²SCAN single point with band energies (7 atoms, 48 k-points, bands at 196 k-points): 14 s on 16 vCPUs (AMD EPYC).", "Our DFT code, r²SCAN single point with band energies (7 atoms, 48 k-points, bands at 22 k-points): 16 s on 4 vCPUs (AMD EPYC).", "Our DFT code, HSE06 single point with band energies (7 atoms, 100 k-points, bands at 3 k-points): 2.4 min on 32 vCPUs (Intel Xeon).", "Our DFT code, r²SCAN single point with band energies (7 atoms, 100 k-points, bands at 4 k-points): 20 s on 4 vCPUs (Intel Xeon).", "Our DFT code, r²SCAN DFPT Γ-point phonons, permittivity and Born charges with their ground state (7 atoms, 120 k-points, 448-point k-mesh for the density and further k-points of its own for the field's response): 4.7 min on 16 vCPUs (Intel Xeon).", "pydefect, finite-size charge corrections, 12 runs: 2 s each on 4 vCPUs (Intel Xeon), summing to 24 s.", "Its runs, timed or not, include those on the perfect crystal, and the semilocal search for the defect's structures."]}}